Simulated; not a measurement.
{"formula": "Nb2NiGe", "space_group": "P2_1/m", "property": "orbital make-up of the electronic states", "method": {"name": "r²SCAN, with Löwdin's projections of the states", "program": "our DFT code", "known_error": "In our tests on 61 crystals, our DFT code and VASP agreed within 0.05 eV on a centre and 1 point on a share nine times in ten, but another choice of orbitals often changes a share by 10 to 60% of itself, and typically moves a centre by 0.1 eV, or by 0.3 for an early metal's d and 0.7 for a metal's p."}, "notes": ["Our DFT code projects the states on free atoms' orbitals, made orthogonal by Löwdin's method, and our own script averages over energy, so counts and shares are approximate.", "A shell's centre is the mean energy of the middle 80% of its filled states, over all its element's atoms, and its marks are the means around their 10% and 90% points. Its count includes its share of the bonds, so a formally empty shell has one too.", "Energies are from the Fermi level, and states are counted down to −12 eV, or −17 for Nb 4d, Ge 4s and Ge 4p. A shell may have gaps between its marks, so its centre is a mean and needn't be a level. Weight in a distant band can pull a mark far out, and the centre too.", "Densities of states are of both spins, and are converged to about 5%, except beside narrow peaks and in dips. Those at the Fermi level are averaged over about 0.1 eV, so beside a steep edge they take in its tail.", "The rest of the states lies in shells that aren't named, such as most elements' outer s, or in no orbital, as between the atoms. Most metals' empty p shells aren't projected on, so their neighbours' counts and shares take in part of that weight."], "caution": "The crystal's structure or ground state is in some doubt; see the notes after the results.", "values": {"filled_shells": {"Nb 4d": {"electrons_per_atom": 4.3, "centre_eV": -2.26, "lower_mark_eV": -5.2, "upper_mark_eV": -0.5}, "Ni 3d": {"electrons_per_atom": 8.7, "centre_eV": -2.49, "lower_mark_eV": -3.8, "upper_mark_eV": -0.9}, "Ge 4s": {"electrons_per_atom": 1.3, "centre_eV": -9.56, "lower_mark_eV": -10.5, "upper_mark_eV": -5.0}, "Ge 4p": {"electrons_per_atom": 3.0, "centre_eV": -3.6, "lower_mark_eV": -5.6, "upper_mark_eV": -1.1}}, "states_at_the_fermi_level_per_eV_per_atom": 0.79, "mean_states_per_eV_per_atom_in_ranges_from_the_fermi_level": {"−1.5 to 0 eV": 0.93, "−0.3 to 0 eV": 0.76, "0 to 0.3 eV": 0.74, "0 to 1.5 eV": 0.55}, "shares_at_the_fermi_level_percent": {"Nb 4d": 61, "Ni 3d": 30, "Ge 4p": 4, "the rest": 4}, "states_at_the_fermi_level_per_eV_per_atom_of_its_element": {"Nb 4d": 0.97, "Ni 3d": 0.95, "Ge 4s": 0.009, "Ge 4p": 0.14}}, "structure": {"cell": {"a": 5.128, "b": 3.638, "c": 7.094, "beta": 110.25}, "sites": [["Nb", "2e", 0.1922, 0.25, 0.427], ["Nb", "2e", 0.2022, 0.25, 0.9206], ["Ni", "2e", 0.6589, 0.25, 0.2964], ["Ge", "2e", 0.6484, 0.25, 0.7873]], "relaxed_in": "r²SCAN", "starting_structure": "a calculated one from the Alexandria database"}, "ground_state": {"method": "r²SCAN", "program": "our DFT code", "energy_above_hull_meV_per_atom": 77, "magnetic_order": "ferromagnetic", "kind_of_order_is_decided_in_this_method": false}, "notes_on_the_results": {"notes": ["Within 1.5 eV of the Fermi level the density of states, per eV and atom and averaged over about 0.1 eV, is highest (1.06) at −0.80 eV. Within 1.5 eV of the Fermi level it is lowest (0.33) at +0.90 eV.", "The remaining notes are on the crystal's structure and ground state.", "The magnetic order is undecided, since the lowest states are too close to rank with confidence. DFT often gives a metal weak moments that the real one lacks, so this one's may not be real."]}, "run_times": {"this_property": ["Our DFT code, r²SCAN single point with density of states (8 atoms, 480 k-points, 2,520-point k-mesh for the density of states, spin-polarised): 69 s on 16 vCPUs (AMD EPYC)."]}}